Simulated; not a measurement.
{"formula": "Na2CaPbF8", "space_group": "Pmmm", "property": "spin–orbit splittings at the band edges", "method": {"name": "r²SCAN with spin–orbit coupling", "program": "dft", "known_error": "In our tests on 11 semiconductors with no atom heavier than tellurium, r²SCAN's split-off energies were typically 5% under the measured ones (in Carrier and Wei, arXiv:cond-mat/0403409), while its gaps are usually too narrow, and its spin splittings have had only one test against measurement (Sakano et al., arXiv:1205.3005)."}, "notes": ["The bands, and so the gap, were made self-consistent with spin–orbit coupling, with no atom moved.", "The crystal has an inversion, which with time reversal keeps every level twofold, so no band's spins are split.", "Coordinates of k are in the reciprocal axes of the conventional cell.", "The remaining notes are on the crystal's structure and ground state.", "The gap of a halide in r²SCAN is typically 25 to 35% too narrow, by our tests."], "values": {"r²SCAN_gap_without_the_coupling_eV": 1.82, "r²SCAN_gap_with_the_coupling_eV": 1.85, "valence_top_at": "zone-boundary point k = (0, 0, 0.5)", "conduction_bottom_at": "Γ", "valence_spin_splitting_meV": 0, "valence_spin_splitting_coefficient_α_eV_Å": 0, "conduction_spin_splitting_meV": 0, "conduction_spin_splitting_coefficient_α_eV_Å": 0}, "structure": {"cell": {"a": 3.785, "b": 5.465, "c": 7.589}, "sites": [["Na", "2q", 0, 0, 0.2343], ["Ca", "1f", 0.5, 0.5, 0], ["Pb", "1h", 0.5, 0.5, 0.5], ["F", "2m", 0, 0.2586, 0], ["F", "2n", 0, 0.2753, 0.5], ["F", "4v", 0.5, 0.2672, 0.2758]], "relaxed_in": "r²SCAN", "starting_structure": "a calculated one from the Alexandria database"}, "ground_state": {"method": "r²SCAN", "program": "dft", "energy_above_hull_meV_per_atom": 47, "magnetic_order": "none"}, "notes_on_the_results": {"notes": ["Without the coupling, neither edge is a threefold level that lies clear of the other bands, so no split-off energy is given."]}, "run_times": {"this_property": ["r²SCAN+SOC single point with band energies (12 atoms, 60 k-points, with a search for the band edges over many further k-points): 11 s on 16 vCPUs (Intel Xeon)."]}}